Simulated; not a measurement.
{"formula": "TlAgSrF6", "space_group": "P4_2nm", "property": "refractive index and optical absorption", "method": {"name": "r²SCAN by independent particles, moved to HSE06's gap, without excitons, local fields, phonons or spin–orbit coupling", "program": "dft", "known_error": "In our tests on 54 crystals with direct gaps over 1.2 eV, it missed the refractive index measured below the gap by 3% on average, while Abbe numbers were about a quarter too high, and absorption near the edge was often only half the measured."}, "notes": ["If p, d or f levels of Tl form a band edge, spin–orbit coupling mixes them, which can brighten a weak or forbidden transition, though not one that parity forbids, and can shrink the spread between polarisations.", "The onsets share the error of HSE06's gap. In our tests on 80 compounds of Cu or Ag, HSE06 missed the measured gap by 0.35 eV on average, and was usually too narrow.", "In our tests on five halides of Tl or Pb, HSE06's gap with the coupling was 0.4 to 1.0 eV narrower than the measured one.", "The remaining notes are on the crystal's structure and ground state.", "r²SCAN puts Cu's and Ag's filled d levels too high, so such a compound's gap is typically 1 to 2 eV too narrow, and can close."], "caution": "Some of these results are doubtful; see the notes after them.", "values": {"refractive_index_at_long_wavelengths": 1.57, "electronic_permittivity": 2.46, "refractive_index_at_589_nm": 1.6, "birefringence_at_long_wavelengths": 0.01, "birefringence_at_589_nm": 0.001, "abbe_number": 17, "onset_of_direct_absorption_at_1_per_μm_eV": 3.11, "onset_above_band_gap_eV": 0.32, "onset_of_direct_absorption_at_10_per_μm_eV": 3.84, "direct_absorption_at_589_nm_per_μm": 0, "efficiency_of_an_ideal_solar_cell_0.5_μm_thick_by_direct_absorption_percent": 3.4}, "structure": {"cell": {"a": 5.354, "c": 11.09}, "sites": [["Tl", "2a", 0, 0, 0], ["Ag", "2a", 0, 0, 0.3352], ["Sr", "2a", 0, 0, 0.667], ["F", "4c", 0.1853, 0.1853, 0.8485], ["F", "4c", 0.186, 0.186, 0.1502], ["F", "4c", 0.2136, 0.2136, 0.5049]], "relaxed_in": "r²SCAN", "starting_structure": "a calculated one from the Alexandria database"}, "ground_state": {"method": "r²SCAN", "program": "dft", "energy_above_hull_meV_per_atom": 80, "magnetic_order": "none"}, "notes_on_the_results": {"notes": ["Every transition is moved up by 1.41 eV, which makes the least direct gap 2.93 eV, as in HSE06. The band gap in HSE06 is 2.79 eV, and without phonons nothing is absorbed between the two.", "The transition across r²SCAN's least direct gap, at Γ, is weak: its Kane energy 2|p|²/m is 0.02 eV, as a mean over polarisations (0.00 across c and 0.05 along c). That is summed over the 2 transitions within about 0.03 eV of the lowest. The first transition at that point whose mean Kane energy is 1 eV or more lies 3.01 eV higher.", "Some polarisation reaches 1 per μm at 3.10 eV, and at 3.24 eV all of them do, a spread of 0.14 eV. By axis, it is first reached at 3.10 eV across c and 3.24 eV along c.", "Up to 10 eV, the mean ε₂, smoothed by 0.1 eV, has peaks of 1.4 at 4.0 eV, 1.2 at 7.6 eV and 2.1 at 8.6 eV.", "Sunlight (AM1.5G) offers 3.2 mA/cm² above the band gap of 2.79 eV, of which a film 500 nm thick on a mirror, with no reflection at its front, absorbs 1.5 by direct transitions. With only the radiative loss of a perfect absorber with that gap, a film's efficiency would be 3.4%.", "Spin–orbit coupling, which is left out, narrows the least direct gap by 0.06 eV, and may move the onsets by as much."]}, "run_times": {"this_property": ["HSE06 single point with band energies (18 atoms, 75 k-points, bands at 6 k-points): 56 s on 16 vCPUs (Intel Xeon).", "r²SCAN single point with independent-particle optics (18 atoms, 64 k-points, 158 bands, k·p interpolation between the k-points): 38 s on 4 vCPUs (AMD EPYC).", "r²SCAN single point with independent-particle optics (18 atoms, 64 k-points, 1 k-point for the optics, 38 empty bands): 16 s on 4 vCPUs (AMD EPYC).", "Together these used 19 vCPU-minutes."]}}